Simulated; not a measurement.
{"material": "amorphous Si₇₄Al₂₆ oxynitride with 37% N", "nominal_atomic_percent": {"Al": 10.09, "N": 22.65, "O": 38.56, "Si": 28.7}, "how_its_cells_were_made": "The learned potential PET-MAD-S 1.6 cooled 6 melts of about 99 atoms (starting temperature 3900 to 4100 K) at 85 to 91 K/ps, with its pressure corrected to DFT's, to 45% of their starting temperature, and then to 300 K in a few ps. VASP, in r²SCAN+rVV10 without spin, then relaxed each glass's atoms and volume at 0 K. Springs kept the hot anions from pairing. So fast a quench leaves more disorder than a real glass has, and the composition may really crystallise or unmix.", "cell": "Number 3 of 6. One cell's values scatter about the glass's.", "atoms_in_the_cell": {"Al": 10, "N": 24, "O": 39, "Si": 30}, "structure": {"method": "A learned potential's quench, last relaxed in r²SCAN+rVV10 by our DFT code.", "cubic_cell_side_angstrom": 10.643, "positions_angstrom": {"Al": [[9.34, 6.22, 3.72], [9.37, 6.96, 7.5], [1.53, 3.07, 1.81], [5.23, 6.69, 1.27], [3.61, 3.03, 3.7], [1.77, 7.56, 8.4], [6.93, 1.29, 1.63], [8.39, 1.76, 8.64], [8.37, 2.89, 3.54], [7.28, 4.8, 1.94]], "N": [[10.25, 9.6, 0.74], [4.48, 6.69, 5.04], [3.68, 6.45, 2.39], [1.25, 1.58, 6.29], [9.93, 2.12, 4.26], [4.87, 10.49, 6.97], [9.34, 3.41, 9.28], [5.23, 0.51, 1.91], [8.03, 6.23, 8.57], [2.01, 8.82, 9.8], [1.37, 8.33, 1.96], [8.9, 8.73, 7.22], [0.43, 6.52, 7.72], [1.49, 4.06, 8.36], [1.46, 3.85, 0.16], [0.02, 4.02, 5.99], [4.94, 4.15, 4.07], [9.33, 1.31, 7.06], [4.19, 4.4, 9.45], [9.3, 7.55, 2.41], [2.95, 8.03, 7.04], [2.11, 5.44, 5.85], [8.35, 5.52, 0.55], [8.14, 8.23, 10.52]], "O": [[3.3, 2.49, 2.0], [7.38, 2.97, 4.94], [6.77, 0.94, 8.51], [7.88, 0.88, 3.08], [10.63, 7.11, 10.59], [6.11, 0.66, 4.86], [5.63, 6.74, 9.98], [8.98, 6.97, 5.36], [10.29, 10.15, 3.35], [2.84, 6.3, 9.3], [5.39, 2.71, 6.46], [2.68, 0.1, 8.16], [0.45, 10.02, 7.65], [5.64, 4.76, 0.98], [0.32, 5.61, 3.67], [8.45, 4.75, 3.3], [9.07, 10.63, 9.14], [2.66, 10.09, 5.54], [5.31, 8.42, 1.1], [2.12, 7.67, 4.37], [3.71, 1.66, 4.95], [6.54, 5.17, 5.99], [0.24, 1.9, 1.82], [7.77, 0.35, 0.48], [7.38, 2.98, 1.94], [2.9, 0.64, 0.26], [5.01, 6.41, 7.6], [5.13, 2.25, 0.09], [6.51, 8.8, 8.52], [8.25, 9.68, 4.93], [6.63, 7.85, 6.0], [6.86, 3.85, 9.51], [3.71, 9.16, 2.98], [4.63, 10.05, 9.55], [1.92, 3.66, 3.62], [0.78, 1.64, 9.14], [6.4, 9.26, 3.28], [1.68, 0.95, 3.63], [6.22, 6.19, 2.79]], "Si": [[7.17, 10.44, 4.03], [6.08, 3.76, 5.34], [1.16, 0.82, 7.81], [9.12, 7.04, 0.75], [2.72, 7.84, 2.86], [0.95, 5.04, 7.09], [8.76, 9.85, 10.6], [2.88, 6.97, 5.61], [4.12, 1.39, 1.06], [5.72, 6.55, 6.16], [0.41, 3.24, 9.47], [5.11, 1.21, 5.94], [9.49, 10.26, 7.56], [3.04, 10.15, 9.75], [5.82, 10.29, 8.43], [8.26, 4.79, 9.63], [3.38, 9.64, 6.88], [0.87, 8.47, 0.34], [2.48, 4.58, 9.63], [0.08, 1.08, 3.21], [1.05, 4.66, 4.68], [4.77, 5.82, 3.58], [10.39, 8.89, 2.35], [10.27, 2.29, 5.91], [2.23, 0.9, 5.11], [4.49, 6.02, 9.02], [7.13, 7.54, 9.34], [8.16, 8.33, 5.77], [5.48, 3.77, 10.35], [5.13, 9.48, 2.28]]}}, "density": {"method": "The volume that VASP's r²SCAN+rVV10 gave after the learned potential's quench.", "known_error": "It was 4% from the measured density (root mean square) in 45 oxide glasses and dense films.", "g_per_cm3": 2.85}, "thermal_conductivity": {"method": "Calculated by the harmonic theory of Allen and Feldman, in r²SCAN+rVV10 without spin, by our plane-wave PAW DFT code. That relaxed the cell's atoms again at its volume, to 0.003 eV/Å, and found its force constants by perturbation theory, at 500 eV and Γ. They were interpolated to 4×4×4 wavevectors, with the long-ranged forces of the Born charges. A mode's diffusivity sums its couplings to the others by the heat flux, and we gave that sum's delta function a Gaussian's standard deviation of 1.6 meV, which is four spacings of the lower half of the modes. The modes have Bose–Einstein statistics, and the structure is frozen at every temperature. Anharmonicity, the long free paths of sound waves, any electrons' heat and a film's interfaces are left out.", "known_error": "It usually reads low, and it failed its check on films. For about 55 bulk oxide glasses at room temperature, it gave a median 0.8 of the measured value, and 0.65 to 1.1 for eight in ten. About a quarter of those were measured as diffusivities, which we multiplied by our own heat capacities. For 19 oxide and nitride films the median was 0.8 too, but that range was 0.5 to 1.6, and it predicted the changes between one laboratory's films no better than assuming none. In–Zn and In–Ga–Zn oxides read 0.45 to 0.75, and no oxide of Hf or Zr could be checked. Other temperatures are nearly unchecked, and the cold values can be much lower still, as Si₃N₄'s was at 100 K.", "at_300_k_w_per_m_k": 1.21, "along_x_y_and_z_at_300_k_w_per_m_k": [1.25, 1.26, 1.12], "by_temperature_w_per_m_k": {"100 K": 0.492, "150 K": 0.758, "200 K": 0.955, "250 K": 1.1, "300 K": 1.21, "400 K": 1.36, "500 K": 1.44, "600 K": 1.5}}, "dielectric_response": {"method": "Perturbation theory in r²SCAN+rVV10 by our DFT code, on a shifted 2×2×2 mesh, with the ions' part from the harmonic modes at Γ. One soft mode can dominate that part in a cell.", "known_error": "These weren't themselves checked against measurements. In 356 oxide cells both constants were a median 2% above those of a method in VASP, whose static constant erred by about 25% against measured oxides. That one was 1.6 to 1.8 times too high for five of nine films with much La or Zr, and only 0.4 to 0.6 of the four highest measured constants, those of Nb₂O₅, SrTa₂O₆, LaLuO₃ and a bismuth borate.", "electronic_dielectric_constant": 3.07, "static_dielectric_constant": 6.53, "mean_born_charges_e": {"Al": 2.83, "N": -2.16, "O": -1.85, "Si": 3.19}}, "run_times": ["r²SCAN+rVV10 relaxation, perturbation theory with a field and Allen–Feldman sums in our DFT code (103 atoms): 437 s on 16 vCPUs (AMD EPYC)."]}